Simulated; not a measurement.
{"formula": "Rb3Tl3MgCl8", "space_group": "R-3m", "property": "band gap", "method": {"name": "HSE06, without phonons or spin–orbit coupling, but for the values that name the coupling", "program": "dft", "known_error": "In our tests on ten halides of Tl or Pb, HSE06 without spin–orbit coupling missed the measured gap by 0.3 eV on average, either way."}, "notes": ["The change that spin–orbit coupling makes to the gap is from HSE06 made self-consistent with it.", "In our tests on five halides of Tl or Pb, HSE06's gap with the coupling was 0.4 to 1.0 eV narrower than the measured one.", "Coordinates of k are in the reciprocal axes of the conventional cell."], "values": {"band_gap_eV": 4.8, "gap_type": "direct", "valence_top_at": "zone-boundary point k = (0, 0, 1.5)", "conduction_bottom_at": "zone-boundary point k = (0, 0, 1.5)", "least_direct_gap_eV": 4.8, "band_gap_with_spin_orbit_eV": 4.55, "least_direct_gap_with_spin_orbit_eV": 4.55}, "structure": {"cell": {"a": 9.043, "c": 21.652}, "sites": [["Rb", "9d", 0.5, 0, 0.5], ["Tl", "9e", 0.5, 0, 0], ["Mg", "3b", 0, 0, 0.5], ["Cl", "6c", 0, 0, 0.2513], ["Cl", "18h", 0.1332, 0.8668, 0.568]], "relaxed_in": "r²SCAN+rVV10", "starting_structure": "a calculated one from the Alexandria database"}, "ground_state": {"method": "r²SCAN+rVV10", "program": "dft", "energy_above_hull_meV_per_atom": 57, "band_gap_eV": 4.16, "band_gap_with_spin_orbit_eV": 3.93, "magnetic_order": "none"}, "run_times": {"this_property": ["HSE06 single point with band energies (15 atoms, 16 k-points, bands at 5 k-points): 42 s on 16 vCPUs (Intel Xeon).", "HSE06 single point (15 atoms, 2×2×2 k-mesh): 4 s on 16 vCPUs (AMD EPYC).", "HSE06+SOC single point (15 atoms, 2×2×2 k-mesh): 40 s on 16 vCPUs (Intel Xeon).", "Together these used 23 vCPU-minutes."]}}